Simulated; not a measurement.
{"formula": "C4H16I4N2O2Sn", "space_group": "P2_1/c", "property": "spin–orbit splittings at the band edges", "method": {"name": "r²SCAN with spin–orbit coupling", "program": "dft", "known_error": "In our tests on 11 semiconductors with no atom heavier than tellurium, r²SCAN's split-off energies were typically 5% under the measured ones (in Carrier and Wei, arXiv:cond-mat/0403409), while its gaps are usually too narrow, and its spin splittings have had only one test against measurement (Sakano et al., arXiv:1205.3005)."}, "notes": ["The bands, and so the gap, were made self-consistent with spin–orbit coupling, with no atom moved.", "The crystal has an inversion, which with time reversal keeps every level twofold, so no band's spins are split.", "Coordinates of k are in the reciprocal axes of the conventional cell.", "The remaining notes are on the crystal's structure and ground state.", "The gap in r²SCAN+rVV10 is typically 20 to 30% too narrow, by our tests.", "With spin–orbit coupling a gap in r²SCAN+rVV10 is usually too narrow, so it needn't be nearer the real one than the gap without."], "caution": "The crystal's structure or ground state is in some doubt; see the notes after the results.", "structure": {"cell": {"a": 9.998, "b": 8.929, "c": 8.852, "beta": 100.85}, "sites": [["N", "4e", 0.2789, 0.0722, 0.4712], ["H", "4e", 0.206, 0.0017, 0.4119], ["H", "4e", 0.2393, 0.0504, 0.6956], ["H", "4e", 0.2412, 0.1797, 0.4655], ["H", "4e", 0.2618, 0.704, 0.0968], ["H", "4e", 0.362, 0.0746, 0.4177], ["H", "4e", 0.3862, 0.6706, 0.2642], ["H", "4e", 0.4106, 0.0927, 0.6833], ["H", "4e", 0.4611, 0.7243, 0.5417], ["Sn", "2a", 0, 0, 0], ["C", "4e", 0.3219, 0.0253, 0.635], ["C", "4e", 0.3532, 0.6393, 0.1433], ["O", "4e", 0.4569, 0.6681, 0.0561], ["I", "4e", 0.0249, 0.715, 0.7907], ["I", "4e", 0.3169, 0.0436, 0.0695]], "relaxed_in": "r²SCAN+rVV10", "starting_structure": "a measured one from the Crystallography Open Database"}, "values": {"r²SCAN_gap_without_the_coupling_eV": 1.28, "r²SCAN_gap_with_the_coupling_eV": 1.03, "valence_top_at": "zone-boundary point k = (0.5, 0, 0)", "conduction_bottom_at": "zone-boundary point k = (0.5, 0, 0)", "valence_spin_splitting_meV": 0, "valence_spin_splitting_coefficient_α_eV_Å": 0, "conduction_spin_splitting_meV": 0, "conduction_spin_splitting_coefficient_α_eV_Å": 0}, "ground_state": {"method": "r²SCAN+rVV10", "program": "dft", "energy_above_hull_meV_per_atom": 85, "magnetic_order": "none"}, "notes_on_the_results": {"notes": ["Without the coupling, neither edge is a threefold level that lies clear of the other bands, so no split-off energy is given.", "The remaining notes are on the crystal's structure and ground state.", "The ground state's band edges weren't searched for again with spin–orbit coupling, so its gap with that may be too wide."]}, "run_times": {"this_property": ["r²SCAN single point, 2 runs (58 atoms): 11 s (18 k-points) and 21 s (54 k-points) on 16 vCPUs (AMD EPYC).", "r²SCAN single point with band energies, 4 runs (58 atoms, 18 k-points): from 16 s (bands at 12 k-points) to 38 s (bands at 60 k-points) on 16 vCPUs (AMD EPYC), summing to 90 s.", "r²SCAN+SOC single point with band energies (58 atoms, 18 k-points, with a search for the band edges over many further k-points): 40 s on 16 vCPUs (AMD EPYC).", "Together these used 43 vCPU-minutes."]}}